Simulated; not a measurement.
{"formula": "CaLaSn6", "space_group": "P4/mmm", "property": "orbital make-up of the electronic states", "method": {"name": "r²SCAN, with Löwdin's projections of the states", "program": "our DFT code", "known_error": "In our tests on 61 crystals, our DFT code and VASP agreed within 0.05 eV on a centre and 1 point on a share nine times in ten, but another choice of orbitals often changes a share by 10 to 60% of itself, and typically moves a centre by 0.1 eV, or by 0.3 for an early metal's d and 0.7 for a metal's p."}, "notes": ["Our DFT code projects the states on free atoms' orbitals, made orthogonal by Löwdin's method, and our own script averages over energy, so counts and shares are approximate.", "A shell's centre is the mean energy of the middle 80% of its filled states, over all its element's atoms, and its marks are the means around their 10% and 90% points. Its count includes its share of the bonds, so a formally empty shell has one too.", "Energies are from the Fermi level, and states are counted down to −12 eV, or −17 for La 5d, Sn 5s and Sn 5p. A shell may have gaps between its marks, so its centre is a mean and needn't be a level. Weight in a distant band can pull a mark far out, and the centre too.", "Densities of states are of both spins, and are converged to about 5%, except beside narrow peaks and in dips. Those at the Fermi level are averaged over about 0.1 eV, so beside a steep edge they take in its tail.", "The rest of the states lies in shells that aren't named, such as most elements' outer s, or in no orbital, as between the atoms. Most metals' empty p shells aren't projected on, so their neighbours' counts and shares take in part of that weight.", "The empty d shell of Ca is projected on for the shares, and not for the counts.", "The d shells of Ca and La are wide enough to take in part of the neighbours' states, so their weight in the filled states and at the Fermi level can be too high.", "The f shell of La is empty in the free atom, so its count is mixed in from other states, and its weight in the filled states and at the Fermi level depends much on the projection.", "These states are calculated without spin–orbit coupling, which would split Sn 5p.", "The remaining notes are on the crystal's structure and ground state.", "r²SCAN puts grey tin, the reference for Sn, about 0.1 eV per atom too far below white tin, the metal (against the real difference in Mehl et al., arXiv:2010.07168). So a metal's formation energy can be about 0.1 eV too high for each Sn atom, as our fit to measured intermetallics also finds, with a wide scatter. That changes its energy above the hull only where elemental Sn is a competing phase."], "structure": {"cell": {"a": 4.76, "c": 9.58}, "sites": [["Ca", "1a", 0, 0, 0], ["La", "1b", 0, 0, 0.5], ["Sn", "1c", 0.5, 0.5, 0], ["Sn", "1d", 0.5, 0.5, 0.5], ["Sn", "4i", 0, 0.5, 0.2446]], "relaxed_in": "r²SCAN", "starting_structure": "a calculated one from the Alexandria database"}, "values": {"filled_shells": {"La 5d": {"electrons_per_atom": 2.4, "centre_eV": -2.94, "lower_mark_eV": -7.5, "upper_mark_eV": -0.7}, "La 4f": {"electrons_per_atom": 0.2, "centre_eV": -1.33, "lower_mark_eV": -4.6, "upper_mark_eV": -0.1}, "Sn 5s": {"electrons_per_atom": 1.6, "centre_eV": -7.04, "lower_mark_eV": -9.6, "upper_mark_eV": -2.5}, "Sn 5p": {"electrons_per_atom": 2.6, "centre_eV": -2.88, "lower_mark_eV": -7.5, "upper_mark_eV": -0.8}}, "states_at_the_fermi_level_per_eV_per_atom": 0.44, "mean_states_per_eV_per_atom_in_ranges_from_the_fermi_level": {"−1.5 to 0 eV": 0.45, "−0.3 to 0 eV": 0.36, "0 to 0.3 eV": 0.63, "0 to 1.5 eV": 0.59}, "shares_at_the_fermi_level_percent": {"Sn 5p": 61, "La 5d": 12, "Sn 5s": 12, "Ca 3d": 6, "La 4f": 5, "the rest": 5}, "states_at_the_fermi_level_per_eV_per_atom_of_its_element": {"Ca 3d": 0.21, "La 5d": 0.43, "La 4f": 0.18, "Sn 5s": 0.068, "Sn 5p": 0.36}}, "ground_state": {"method": "r²SCAN", "program": "our DFT code", "energy_above_hull_meV_per_atom": 28, "magnetic_order": "none"}, "notes_on_the_results": {"notes": ["Within 1.5 eV of the Fermi level the density of states, per eV and atom and averaged over about 0.1 eV, is highest (0.72) at +0.75 eV. Within 1.5 eV of the Fermi level it is lowest (0.23) at −0.40 eV."]}, "run_times": {"this_property": ["Our DFT code, r²SCAN single point with density of states, 2 runs (8 atoms, 256 k-points, 1,372-point k-mesh for the density of states): 14 to 17 s each on 16 vCPUs (AMD EPYC).", "Of these, the runs added for the analysis of the shells (methods run: r²SCAN) used 4.5 vCPU-minutes.", "Of these, the runs added for the analysis of the Fermi level (methods run: r²SCAN) used 3.7 vCPU-minutes.", "A calculation may also rest on runs that weren't added for it."]}}